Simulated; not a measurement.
{"formula": "Rb2CuF6", "space_group": "I4/mmm", "property": "magnetocrystalline anisotropy and orbital moments", "method": {"name": "r²SCAN with spin–orbit coupling, by second variation with a local stand-in for r²SCAN's exchange–correlation kernel in the spins' response", "program": "dft", "known_error": "Our tests hardly cover such a crystal, and so don't give its error."}, "notes": ["These values belong to the calculated collinear order, which may well not be the real one, and another order would have others.", "In the calculated order, spins are opposed in half of the Cu–Cu pairs at 5.91 Å and in all at 6.08 Å. The real crystal's pattern can be another.", "Orbital moments are means over a site's atoms, within atomic spheres, in second variation, and positive where parallel to the atom's spin.", "The finest k-mesh has 512 points, with 166 empty bands and a smearing of 0.05 eV.", "An element's sites are numbered as they come in the structure.", "The remaining notes are on the crystal's structure and ground state.", "r²SCAN can choose the wrong magnetic order, or give one to a crystal that really has none."], "caution": "Some of these results are doubtful; see the notes after them.", "values": {"anisotropy_constant_MJ_per_m3": -0.22, "anisotropy_energy_meV_per_magnetic_atom": -0.21, "easy_plane_at_right_angles_to": "c", "direction_is_clear_of_the_known_error": null, "orbital_moments_μB": {"spins along c": {"Cu": 0.05, "F2": -0.002}, "spins along [110]": {"Cu": 0.016, "F2": 0.0}}}, "structure": {"cell": {"a": 6.08, "c": 8.117}, "sites": [["Rb", "4d", 0, 0.5, 0.25], ["Cu", "2a", 0, 0, 0], ["F", "4e", 0, 0, 0.2161], ["F", "8h", 0.216, 0.216, 0]], "relaxed_in": "r²SCAN", "starting_structure": "a calculated one from the Materials Project"}, "ground_state": {"method": "r²SCAN", "program": "dft", "energy_above_hull_meV_per_atom": 0, "magnetic_order": "antiferromagnetic", "kind_of_order_is_decided_in_this_method": false}, "notes_on_the_results": {"notes": ["These values may be far off, even in sign, since it is an insulator whose Cu has 4 of one spin's d orbitals, and 3 of the other's, over 80% full.", "Spin–orbit coupling is added to the collinear state by second variation. In r²SCAN the spin moments within atomic spheres are Cu ±0.52, F2 ±0.13 μB. Without spin–orbit coupling, and on a rough k-mesh, the gap is about 0.4 eV.", "The spins come out lying in the plane at right angles to c. Along c they cost 0.210 meV per magnetic atom more, so K = −0.224 MJ/m³. In our tests on insulators semilocal functionals have missed by as much as this K, so which direction is easiest is in some doubt.", "In meV per magnetic atom, the energy along [110] less that along c is made of −0.204 from spin–orbit coupling in second variation and −0.005 from the dipolar fields of every atom's moment, an anion's too (without a sample's shape). Half the change in each element's spin–orbit energy is Rb −0.001, Cu −0.212, F +0.007. That splits what two elements cause together equally between them, and would add up to the first part if second order were exact.", "The anisotropy is for 0 K, and includes the dipolar energy. We haven't tested the orbital moments against measurements. The anisotropy belongs to the distorted crystal, and can be quite different in space group Fm-3m, with which the relaxation began.", "The remaining notes are on the crystal's structure and ground state.", "The crystal's relaxation began in space group Fm-3m with 9 atoms in the primitive cell, and didn't keep that symmetry.", "Learned potentials relaxed some other structures of this formula and put them higher, and DFT didn't calculate them, so one may still be lower.", "The magnetic order is undecided, since the lowest states are too close to rank with confidence.", "Without a U, the gap in r²SCAN of a compound with moments on an open d shell can be several times too narrow."]}, "run_times": {"this_property": ["r²SCAN single point with force-theorem magnetic anisotropy, 2 runs (18 atoms, 64 k-points, spin-polarised): 54 s and 3.2 min (512-point k-mesh for the non-self-consistent bands) on 16 vCPUs (Intel Xeon).", "pymatgen, Ewald sums of magnetic dipoles: 1 s on 4 vCPUs (AMD EPYC).", "Together these used 65 vCPU-minutes."]}}